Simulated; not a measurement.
{"formula": "Mn3FeCo4", "space_group": "P4/mmm", "property": "optical response and colour of a metal", "method": {"name": "r²SCAN", "program": "dft", "known_error": "In our tests on 21 metals, its reflectance near 633 nm missed the measured one by 4 percentage points in the median, but by 19 to 28 in copper, TiN and AuAl₂, and in an earlier test by 38 in VN."}, "notes": ["The spectrum is that of independent particles, without local fields or spin–orbit coupling. The free electrons' damping isn't calculated, but taken as 0.1 eV. The transitions between bands are smeared by 0.1 eV, and their lifetimes, which would smooth peaks and dips, are left out.", "A reflectance is a flat surface's at normal incidence, and the colour is that of its mirror reflection in daylight. They and ε are means over polarisations. The film is free-standing and has that mean ε, and the sunlight is AM1.5G. The sphere is far smaller than the wavelength, and a value for a range is a mean over photon energy. The dip is the lowest clear local minimum from 390 to 750 nm, and its place is only rough.", "These are the figures of the magnetic order that is given, and can change much with that order. The plasma energy and colour can be far off if the moments are false.", "The lowest plasmon is taken as the first energy at which ε₁ rises through zero with an ε₂ under 2, or under 5 if that zero is sharp. The strongest peak of energy loss can lie far higher. Over 8 eV ε₁ often grazes zero, so the plasmon can be many eV wide, and another zero could have counted. Its energy hasn't been tested against measurement.", "The remaining notes are on the crystal's structure and ground state.", "r²SCAN puts the magnetic metals Cr, Fe and Co too low in energy beside many of their compounds, so one that has been made can seem unstable, most of all where that element is among its competing phases.", "r²SCAN can give a metal moments that are too large, or that the real one lacks, and can choose the wrong order.", "r²SCAN's large moments on Mn made several metals' volumes over 5% too large in our tests."], "values": {"unscreened_plasma_energy_of_free_electrons_eV": 4.06, "polarisation_of_plasmon_and_onset": "none, as they are those of the mean ε", "lowest_plasmon_eV": 9.21, "interband_onset_eV": null, "reflectance_percent": {"450 nm": 53, "550 nm": 50, "633 nm": 51, "650 nm": 50}, "permittivity_at_633_nm": {"ε1": 7.0, "ε2": 22}, "dip_in_reflectance": {"wavelength_nm": 700, "reflectance_percent": 49}, "interband_ε2": {"0.5 eV": 75, "0.75 eV": 37, "1 eV": 22, "1.25 eV": 20, "1.5 eV": 20, "2 eV": 22, "3 eV": 23, "5 eV": 6.2}, "colour_CIELAB": {"L*": 77, "a*": 2, "b*": -2, "C*": 2}, "sunlight_absorbed_by_an_opaque_piece_percent": 43, "daylight_through_a_10_nm_film_percent": 21, "width_of_hyperbolic_range_eV": 0.0, "absorption_of_a_small_sphere_in_water_um2_per_um3": {"400 to 700 nm": 10, "700 to 1350 nm": 6.3}, "mean_interband_ε2_from_800_to_2500_nm": 30}, "structure": {"cell": {"a": 2.84, "c": 11.39}, "sites": [["Mn", "1a", 0, 0, 0], ["Mn", "2g", 0, 0, 0.2495], ["Fe", "1b", 0, 0, 0.5], ["Co", "2h", 0.5, 0.5, 0.1241], ["Co", "2h", 0.5, 0.5, 0.3789]], "relaxed_in": "r²SCAN", "starting_structure": "a calculated one from the Alexandria database"}, "ground_state": {"method": "r²SCAN", "program": "dft", "energy_above_hull_meV_per_atom": 48, "magnetic_order": "ferromagnetic"}, "notes_on_the_results": {"notes": ["The DFT code found the electrons' ground state again for the spectrum, with its own PAW datasets, at the structure that an earlier build had relaxed. The spectrum's ε₁ includes, at each photon energy, the part from the empty bands above those that are summed, and from the atoms' cores where their datasets allow that.", "The free electrons' plasma energy is 4.06 eV (4.0 across c and 4.1 along c). The mean ε₁ first rises through zero at 1.28 eV, but with an ε₂ of 20 that is too damped to count as a plasmon. The lowest zero that is sharp, or has little loss, is the plasmon at 9.21 eV.", "Up to 8 eV, the mean ε₂ of the transitions between bands has a local peak of 24 at 3.2 eV. It is already over 1 at 0.3 eV, the lowest energy that is looked at, so no onset is given. A clear window, in which it stays under 1 just above the plasmon, is looked for only where the plasmon lies under 5 eV.", "At 633 nm, depending on the polarisation, it reflects 49% across c and 55% along c, a contrast of 6 points.", "The absorption of a small sphere of it in water has no strong, clear peak between 0.5 and 5 eV, but rises to 74 μm² per μm³ by 5 eV. The sphere's plasmon needs ε₁ near −3.5 and a small ε₂.", "From 3.14 eV to 3.24 eV, ε₁ is negative for one polarisation and positive for another, and that is the widest of several such stretches. But to count as hyperbolic it has to be larger in size than ε₂ in both, and no such range is 0.05 eV wide. Within that stretch it comes nearest at 3.19 eV, where ε is −1.3 + 24i across c and 1.2 + 25i along c."]}, "run_times": {"this_property": ["r²SCAN single point with independent-particle optics (8 atoms, 864 k-points, 72 empty bands, k·p interpolation between 432 of the k-points, spin-polarised): 93 s on 16 vCPUs (Intel Xeon)."]}}